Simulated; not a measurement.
{"formula": "BaNi12P6", "space_group": "R-3m", "property": "relaxed structure and formation energy", "method": {"name": "r²SCAN", "program": "dft", "known_error": "On compounds other than oxides and halides in our tests, it missed measured formation enthalpies by 0.06 eV per atom and volumes by 1.6% on average. Its competing phases and elements may have used any of our builds. Put on one zero, their energies agreed within 0.13 meV per atom in nine of ten, but about one magnetic run in fifty ended in another state."}, "notes": ["A learned potential took the relaxation's first steps, and DFT finished it. No distortion of lower symmetry was looked for, except any that an order of spins or orbitals brings, so the crystal may be unstable against one.", "The hull is built from a list of measured and predicted phases of these elements, in the same method. Most of those were relaxed by a learned potential and then loosely by DFT, which in a few left the potential's cell as it was.", "In our tests the cohesive energies of 22 transition metals missed by 0.4 eV per atom on average, and a compound carries its elements' errors in proportion.", "The states at the Fermi level are averaged over about 0.1 eV.", "A label such as Ni1 counts that element's sites, in the structure's order.", "The formation energy is relative to bcc Ba, ferromagnetic fcc Ni and black P (measured enthalpies usually start from red P or else from white P, which lies higher).", "Our list of phases has no other structure of this formula, so none was compared."], "structure": {"cell": {"a": 10.264, "c": 8.123}, "sites": [["Ba", "3a", 0, 0, 0], ["Ni", "18g", 0.3651, 0, 0.5], ["Ni", "18h", 0.0974, 0.9026, 0.3745], ["P", "18h", 0.1398, 0.8602, 0.6314]], "relaxed_in": "r²SCAN", "before_relaxation": {"source": "a calculated one from the Alexandria database", "space_group": "R-3m", "cell": {"a": 10.332, "c": 8.197}, "sites": [["Ba", "3a", 0, 0, 0], ["Ni", "18g", 0.3664, 0, 0.5], ["Ni", "18h", 0.096, 0.904, 0.3733], ["P", "18h", 0.1411, 0.8589, 0.6289]]}}, "values": {"formation_energy_eV_per_atom": -0.564, "energy_above_hull_meV_per_atom": 93, "cohesive_energy_eV_per_atom": 4.68, "band_gap_eV": 0.0, "states_at_fermi_level_per_eV_per_atom": 0.65, "unenhanced_sommerfeld_coefficient_mJ_per_K2_per_mol_of_atoms": 1.52, "density_g_per_cm3": 6.91, "volume_Å3_per_atom": 13.0, "magnetic_order": "none", "dimensions_of_bonding": 3, "is_polar": false, "nearest_neighbours_Å": {"Ni–P": 2.2, "Ba–P": 3.45}, "neighbours": {"Ba": "6 P at 3.45 Å [6 more P at 3.89 Å]", "Ni1": "4 P (2 at 2.20 and 2 at 2.29 Å) and 7 Ni (2 at 2.62, 2 at 2.69 and 3 at 2.77 Å)", "Ni2": "3 P (2 at 2.21 and 1 at 2.22 Å) and 7 Ni at 2.55 to 2.69 Å", "P": "7 Ni at 2.20 to 2.29 Å and 1 Ba at 3.45 Å"}, "shortest_distances_of_other_pairs_Å": {"Ba–Ni": 3.5}, "lowest_mixture_of_other_formulas": [{"formula": "BaNi9P5", "space_group": "P6_3/mmc", "share_of_atoms": 0.789, "formation_energy_eV_per_atom": -0.716, "structure_is_from": "the Materials Project"}, {"formula": "Ni3P", "space_group": "I-4", "share_of_atoms": 0.21, "formation_energy_eV_per_atom": -0.438, "structure_is_from": "the Materials Project"}], "energy_above_that_mixture_meV_per_atom": 93}, "notes_on_the_results": {"notes": ["Through its 6 P, Ba shares edges with 12 Ni, and corners with 18 Ni. Through its 4 P, Ni1 shares edges with 2 Ba and 5 Ni, and corners with 14 Ni (Ni–P–Ni 75 to 142°). Through its 3 P, Ni2 shares edges with 4 Ni, and corners with 3 Ba and 10 Ni (Ni–P–Ni 75 to 142°).", "No lower state came from starting with parallel or opposed spins."]}, "run_times": {"relaxation_and_ground_state": ["The learned potential PET-OMat, first guess at the structure, which DFT may not use (19 atoms): 6 s on 4 vCPUs (Intel Xeon).", "r²SCAN single point, 3 runs (19 atoms): from 19 s (160 k-points, light settings) to 36 s (54 k-points, spin-polarised) on 4 vCPUs (Intel Xeon), summing to 77 s.", "r²SCAN single point, 10 runs: from 14 s to 37 s (both of those: 19 atoms, 175 k-points, spin-polarised, light settings) on 16 vCPUs, summing to 4.0 min.", "r²SCAN relaxation (19 atoms, 160 k-points, 5 steps): 15 s on 16 vCPUs (Intel Xeon).", "r²SCAN single point with band energies (19 atoms, 176 k-points, bands at 116 k-points): 33 s on 16 vCPUs (Intel Xeon).", "Together these used 82 vCPU-minutes."]}}